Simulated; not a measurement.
{"what": "The passage of one HCl molecule from the gas through graphene with a ten-atom hole (two fused rings) whose 8 rim atoms each carry one H.", "series": ["Gases through graphene with a ten-atom hole (two fused rings) whose 8 rim atoms each carry one H (the gas changes)", "HCl through openings in graphene (the opening changes)", "HCl through sheets with a ten-atom hole (two fused rings) whose 8 rim atoms each carry one H (the sheet changes)"], "method": "Plane-wave PAW DFT in VASP 6.6.1, with Gaussian smearing of 0.05 eV, and a correction of the energy for the cell's dipole. Structures, and every value that names no other method, are from r²SCAN+rVV10 on a shifted 2×2 k-mesh, at its own lattice constant. Structures, paths and vibrations are on quicker settings (450 eV, coarser grids and softer datasets), and the values under energies are single points at 500 eV. At each minimum and top the next lower total moment was tried too. So was the next higher, if the free guest and the empty sheet have that much, if moments were opposed, or if the gap for turning a spin was under 1.2 eV. Where a low-lying state had two or more unpaired electrons on separate atoms, one start with those opposed was tried as well. The values of HSE06+D3(BJ), rev-vdW-DF2, RPBE+D3(0) are single points at those structures, from r²SCAN+rVV10's lowest spin state and any of another total within 0.4 eV, and not their own minima or saddles. D3 is added by the library dftd3, with no three-body term. Each value under energies includes the change that r²SCAN+rVV10 gave on a shifted 4×4 k-mesh. The periodic cell is neutral, with one guest, and the sheet free-standing, with no substrate or field. Spin is collinear, with no spin–orbit coupling. Energies are static, with no zero-point or thermal terms, except where they say so.", "search": "The learned potential PET-MAD-S 1.6 proposed the structures. It relaxed the gas from 36 random places and turns within the sheet, each at a fixed height and within 3.3 Å of the defect's middle, and from ten above it. From 2 of the lowest of those in which the gas and the sheet stayed whole, it pulled the gas out to both sides, which gave 2 whole ways through. r²SCAN+rVV10 followed the lowest from end to end, by our own optimiser: each image was relaxed across the path, with a spring to its proposed place, and the saddles of any highest humps were then converged with no spring. A saddle's order was tested only in the gas's own vibrations. Minima were relaxed in r²SCAN+rVV10 with every atom free and the cell fixed. No way was tried on which the gas comes out in pieces or changes atoms with the sheet, and reactions weren't searched for, so a lower route or minimum may exist.", "lab_check": "This kind missed four of its five marks against measurements, in r²SCAN+rVV10, one of them only for want of two rates. The barriers out of bilayer silica's cage for Ar, Kr and Xe are 1% under, 11% over and 22% over those that we infer from release temperatures on Ru (Zhong et al., Adv. Funct. Mater. 29, 1806583), so their rise from Ar to Xe is 57% too steep. Ten wells on graphene are 19% deeper in all than values scaled from graphite's, and neon's twice as deep. Three wells' heights are within 4%. Of twelve measured limits on rates through perfect sheets, ten are met, and for two we have no rate. We found no measured barrier for a known vacancy, boundary or hole, so those are unchecked.", "known_errors": "The search can miss a lower path or minimum. Eight random cases were searched again, harder and from another seed: seven gave the same within 2 meV, and one a top 16% higher. In cells 1.8 times as large, three cases on graphene and h-BN had tops and wells within 7%. The other functionals are at the main one's lattice constant, so part of their spread is strain. In graphene and h-BN, RPBE gains about 0.8 eV for each Å by which the sheet's bonds lengthen in all, which can be most of a low barrier, and rev-vdW-DF2 a third of that. On the chalcogenides that turns the relaxations' noise into up to 0.01 eV, or all of helium's well. ", "definitions": "Energies count from the free, relaxed gas and the empty sheet, unless they say otherwise. The path runs from above the sheet to below it. A height is that of the gas's centre of mass over the sheet's middle plane, as that lies about the opening. A well is a minimum in which the gas is whole, and none of its atoms lies within 1.2 times their covalent radii's sum of one of the sheet's. A minimum that fails that test counts as bonded, but for a noble gas's. The energy that is simply called the well's is that of the lowest before the path's first hump, or where the faces are alike, of any deeper one after its last, whose mirror image would come first. One within the opening is any between the first and last humps, and can lie outside the sheet. The contacts are the shortest, and the tightest for the atoms' covalent radii, and needn't be whole shells. An element's widening is the mean move, away from the gas and within the sheet's plane, of its atom that is nearest to the gas and any up to 0.3 Å further. A tilt is the angle of the line from its Cl to its H from the upward normal.", "empty_sheet": {"cell": "C86H8", "lattice_constant_A": 2.456, "faces_are_alike": true, "widest_straight_channel_radius_to_the_nuclei_A": 2.15, "buckling_A": 0.02, "cell_moment_muB": 0, "about": "This is the lowest form that was found from starts near the plain cut. One whose atoms have hopped to other sites could be lower.", "largest_move_as_the_opening_relaxed_A": 0.33}, "free_gas": {"bonds_A": ["Cl–H 1.276"], "moment_muB": 0}, "energies": {"top_over_the_free_gas_eV": {"r²SCAN+rVV10": 0.189, "HSE06+D3(BJ)": 0.3, "rev-vdW-DF2": 0.125, "RPBE+D3(0)": -0.109}, "well_over_the_free_gas_eV": {"r²SCAN+rVV10": -0.261, "HSE06+D3(BJ)": -0.231, "rev-vdW-DF2": -0.255, "RPBE+D3(0)": -0.324}, "top_over_the_well_eV": {"r²SCAN+rVV10": 0.45, "HSE06+D3(BJ)": 0.53, "rev-vdW-DF2": 0.38, "RPBE+D3(0)": 0.21}}, "agreement": {"top_over_the_free_gas": "The 4 functionals span 0.41 eV (216% of r²SCAN+rVV10's value), and differ in sign.", "well_over_the_free_gas": "The 4 functionals span 0.093 eV (36% of r²SCAN+rVV10's value), and agree on the sign.", "note": "At the top the sheet's bonds are 0.47 Å longer in all than when it is empty. By a fit across our cases, that alone lowers RPBE+D3(0)'s value by about 0.4 eV, as the sheet isn't at its own lattice constant, so the spread here isn't that of the fully relaxed methods."}, "the_gas's_vibrations_per_cm": {"about": "Harmonic, with the sheet held still, and negative where imaginary. Those under about 100 are within the noise.", "free": [2961], "at_the_top": [89, 146, 209, 304, 2873], "along_the_path": -67}, "what_zero_point_energy_would_add_to_the_top_eV": 0.041, "rates": {"about": "Passages a second through one opening, from the gas at 1 bar, by harmonic transition-state theory with no tunnelling: the prefactor times exp(−top/kT). The prefactor has the ideal gas's free energy, and its vibrations and zero-point energy, free and at the top, with the sheet held still and soft or imaginary modes taken as at least 50 cm⁻¹. It counts one saddle, however many alike there are, and assumes that the opening is empty, so it's rough, by a factor of ten or more. A method whose rate would exceed that at which the gas arrives at the channel is left out.", "at_25_C": {"the_gas's_entropy_J_per_mol_K": 187, "log10_of_arrivals_per_s": 8.6, "log10_of_the_prefactor_per_s": 4.9, "log10_of_the_rate_per_s": {"r²SCAN+rVV10": 1.7, "HSE06+D3(BJ)": -0.1, "rev-vdW-DF2": 2.8, "RPBE+D3(0)": 6.8}, "spread_in_decades": 6.9}, "at_400_C": {"the_gas's_entropy_J_per_mol_K": 211, "log10_of_arrivals_per_s": 8.4, "log10_of_the_prefactor_per_s": 5.5, "log10_of_the_rate_per_s": {"r²SCAN+rVV10": 4.0, "HSE06+D3(BJ)": 3.2, "rev-vdW-DF2": 4.5, "RPBE+D3(0)": 6.3}, "spread_in_decades": 3.1}}, "well_before_the_top": {"height_A": 2.01, "from_the_axis_A": 0.63, "tilt_degrees": 111, "own_bonds_A": ["Cl–H 1.288"], "closest_contacts_A": ["H to C 2.39", "H to H 2.23", "Cl to H 2.96", "H to C 2.73", "Cl to H 3.04"], "bader_charge_e": -0.01, "largest_move_of_a_sheet_atom_A": 0.6, "cell_moment_muB": 0}, "top_of_the_path": {"height_A": -0.31, "from_the_axis_A": 0.11, "tilt_degrees": 62, "own_bonds_A": ["Cl–H 1.283"], "closest_contacts_A": ["Cl to H 2.56", "Cl to H 2.56", "Cl to H 2.57", "Cl to H 2.58", "H to H 2.12", "Cl to C 3.28"], "bader_charge_e": 0.01, "widening_A": {"H": 0.15, "C": 0.07}, "largest_move_of_a_sheet_atom_A": 1.2, "cell_moment_muB": 0, "energy_of_deforming_the_sheet_alone_eV": 0.23}, "path": {"about": "In r²SCAN+rVV10 on the quicker settings and the coarser mesh, with the smearing's entropy. Here energies count from the first image, in which the gas is already near the sheet, at about -0.09 eV from the free gas. The images include the saddles that were climbed. The others are only roughly relaxed, on springs, and can lie a few per cent over those. Of two humps that mirror each other only one was climbed.", "images_height_A": [3.74, 3.21, 2.68, 2.15, 1.64, 1.17, 0.62, 0.08, -0.31, -0.97, -1.48, -1.79, -1.79, -2.15, -2.67, -3.21, -3.74], "images_eV": [0.0, -0.05, -0.12, -0.16, -0.14, -0.04, 0.12, 0.23, 0.26, 0.19, 0.1, 0.02, -0.14, -0.16, -0.12, -0.06, 0.0], "images_tilt_degrees": [101, 101, 101, 102, 98, 97, 85, 75, 62, 43, 26, 15, 64, 78, 75, 74, 74], "saddles": [{"height_A": -0.31, "eV": 0.26}]}, "structures": {"about": "Cartesian positions in Å, from r²SCAN+rVV10, of the guest and then of 30 of the sheet's atoms about its way.", "cell": [[14.736, 8.508, 0.0], [-14.736, 8.508, 0.0], [0.0, 0.0, 14.0]], "empty": ["C 3.09 -1.78 -0.01", "C 3.11 -0.38 -0.01", "C 4.28 0.34 -0.01", "C -4.32 2.49 0.00", "C -3.09 1.78 0.01", "C -1.88 2.50 0.01", "C -1.85 3.88 0.00", "C -0.60 4.61 0.00", "C 0.62 3.96 0.00", "C 3.12 2.51 0.00", "C 4.29 1.79 0.00", "C 1.84 4.62 0.00", "C -3.09 -3.90 0.00", "C -1.84 -4.62 0.00", "C -0.62 -3.96 0.00", "C 0.60 -4.61 0.00", "C 1.85 -3.88 0.00", "C 1.88 -2.50 -0.01", "C -4.29 -1.79 0.00", "C -3.12 -2.51 0.00", "C -4.28 -0.34 0.01", "C -3.11 0.38 0.01", "H -0.62 -2.88 0.00", "H -2.19 -1.97 0.01", "H -2.14 -0.12 0.01", "H -0.97 1.91 0.01", "H 0.62 2.88 0.00", "H 2.19 1.97 0.00", "H 2.14 0.12 -0.01", "H 0.97 -1.91 -0.01"], "well_before_the_top": ["Cl 0.29 -0.53 1.99", "H 1.18 -1.33 1.53", "C 3.10 -1.79 -0.36", "C 3.12 -0.38 -0.41", "C 4.29 0.34 -0.25", "C -4.32 2.50 0.20", "C -3.10 1.79 0.27", "C -1.89 2.50 0.29", "C -1.85 3.88 0.22", "C -0.60 4.61 0.16", "C 0.62 3.95 0.14", "C 3.12 2.51 -0.10", "C 4.29 1.79 -0.16", "C 1.84 4.62 0.06", "C -3.08 -3.90 0.04", "C -1.84 -4.62 -0.03", "C -0.62 -3.95 -0.12", "C 0.60 -4.61 -0.18", "C 1.85 -3.88 -0.26", "C 1.89 -2.51 -0.42", "C -4.29 -1.79 0.16", "C -3.12 -2.51 0.13", "C -4.29 -0.34 0.21", "C -3.11 0.38 0.29", "H -0.61 -2.87 -0.14", "H -2.18 -1.97 0.18", "H -2.15 -0.11 0.35", "H -0.98 1.92 0.36", "H 0.62 2.88 0.18", "H 2.18 1.96 -0.10", "H 2.17 0.12 -0.54", "H 0.98 -1.95 -0.60"], "top_of_the_path": ["Cl -0.12 0.07 -0.34", "H 0.85 -0.51 0.26", "C 3.14 -1.81 -0.77", "C 3.18 -0.40 -0.88", "C 4.32 0.33 -0.56", "C -4.34 2.51 0.48", "C -3.13 1.81 0.76", "C -1.93 2.54 0.84", "C -1.87 3.90 0.55", "C -0.61 4.61 0.38", "C 0.60 3.94 0.27", "C 3.11 2.50 -0.29", "C 4.30 1.78 -0.39", "C 1.82 4.60 0.08", "C -3.07 -3.88 0.07", "C -1.83 -4.60 -0.11", "C -0.61 -3.94 -0.30", "C 0.61 -4.61 -0.40", "C 1.87 -3.90 -0.56", "C 1.94 -2.55 -0.88", "C -4.30 -1.78 0.37", "C -3.11 -2.49 0.25", "C -4.31 -0.33 0.55", "C -3.17 0.40 0.84", "H -0.61 -2.86 -0.37", "H -2.18 -1.95 0.30", "H -2.25 -0.11 1.09", "H -1.03 2.01 1.09", "H 0.60 2.86 0.31", "H 2.18 1.95 -0.35", "H 2.29 0.12 -1.19", "H 1.04 -2.04 -1.20"]}, "run_times": ["r²SCAN+rVV10 relaxations of the perfect sheet's unit in VASP, at eight lattice constants (2 atoms): 292 s on 8 vCPUs (AMD EPYC).", "starting structures, relaxed by the learned potential PET-MAD-S 1.6, 2 runs (94 atoms): 113 to 251 s each on 4 vCPUs (AMD EPYC).", "r²SCAN+rVV10 relaxation in VASP, with any trials of other spin states, 8 runs (94 to 96 atoms): 1,647 to 9,699 s each on 16 vCPUs (AMD EPYC, Intel Xeon).", "r²SCAN+rVV10 relaxation in VASP, with any trials of other spin states (2 atoms): 515 s on 8 vCPUs (AMD EPYC).", "a search for resting places and paths, by the learned potential PET-MAD-S 1.6 (96 atoms): 595 s on 8 vCPUs (Intel Xeon).", "r²SCAN+rVV10 relaxation of one image across its path, in VASP, 17 runs (96 atoms): 432 to 2,471 s each on 16 vCPUs (AMD EPYC, Intel Xeon).", "r²SCAN+rVV10 search for a saddle in VASP, with the guest's vibrations and any trials of other spin states there (96 atoms): 5,196 s on 16 vCPUs (AMD EPYC).", "single points in VASP, with any trials of other spin states, by r²SCAN+rVV10, rev-vdW-DF2, RPBE+D3(0), 3 runs (94 to 96 atoms): 6,027 to 10,741 s each on 16 vCPUs (AMD EPYC).", "single points in VASP, with any trials of other spin states, by r²SCAN+rVV10, HSE06+D3(BJ), 3 runs (94 to 96 atoms): 3,302 to 4,257 s each on 32 vCPUs (AMD EPYC).", "single points in VASP, with any trials of other spin states, by r²SCAN+rVV10 (94 atoms): 2,367 s on 16 vCPUs (AMD EPYC).", "the guest's vibrations by finite differences, in r²SCAN+rVV10, in VASP (2 atoms): 434 s on 8 vCPUs (AMD EPYC).", "single points in VASP, with any trials of other spin states, by r²SCAN+rVV10, rev-vdW-DF2, RPBE+D3(0) (2 atoms): 263 s on 8 vCPUs (AMD EPYC).", "single points in VASP, with any trials of other spin states, by r²SCAN+rVV10, HSE06+D3(BJ) (2 atoms): 169 s on 8 vCPUs (Intel Xeon).", "single points in VASP, with any trials of other spin states, by r²SCAN+rVV10 (2 atoms): 54 s on 8 vCPUs (AMD EPYC)."]}